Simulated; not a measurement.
{"formula": "Ti2RhIrAs2", "space_group": "Pm", "property": "point defect", "of": {"defect": "Si on As's site", "site": ["As", "1b", 0.6247, 0.5, 0.375]}, "method": {"name": "HSE06 supercell at one k-point, with the atoms held where r²SCAN left them after a search in PBEsol, and corrected for its size", "program": "VASP 6.6.1, with our DFT code for the band gap and the permittivities, and pydefect 0.10.1 for the correction"}, "notes": ["This method can miss carriers that trap themselves on low-spin Co in its oxides, so it may miss one on Ir and Rh here, and a shallow level may in truth be deep.", "Only the nearest neighbours are listed, so longer bonds may be left out.", "A shallow level's depth isn't the hybrid's own, since the model takes its mass and permittivity from the study in r²SCAN.", "The remaining notes are on the crystal's structure and ground state.", "The gap in r²SCAN is typically 20 to 30% too narrow, by our tests."], "caution": "Some of these results are doubtful; see the notes after them.", "structure": {"cell": {"a": 7.2, "b": 4.158, "c": 13.784, "beta": 100.03}, "sites": [["Ti", "1a", 0, 0, 0], ["Ti", "1a", 0.2481, 0, 0.7498], ["Ti", "1a", 0.4985, 0, 0.5006], ["Ti", "1a", 0.7496, 0, 0.2486], ["Ti", "1b", 0.0017, 0.5, 0.5008], ["Ti", "1b", 0.2491, 0.5, 0.2484], ["Ti", "1b", 0.4999, 0.5, 0.0008], ["Ti", "1b", 0.7517, 0.5, 0.751], ["Rh", "1a", 0.187, 0, 0.5628], ["Rh", "1a", 0.6875, 0, 0.0615], ["Rh", "1a", 0.9373, 0, 0.8132], ["Rh", "1b", 0.1865, 0.5, 0.0616], ["Ir", "1a", 0.4375, 0, 0.3124], ["Ir", "1b", 0.4377, 0.5, 0.813], ["Ir", "1b", 0.688, 0.5, 0.5627], ["Ir", "1b", 0.9373, 0.5, 0.3127], ["As", "1a", 0.1251, 0, 0.3755], ["As", "1a", 0.3745, 0, 0.1239], ["As", "1a", 0.6256, 0, 0.8752], ["As", "1a", 0.8759, 0, 0.6259], ["As", "1b", 0.1239, 0.5, 0.875], ["As", "1b", 0.374, 0.5, 0.625], ["As", "1b", 0.6247, 0.5, 0.375], ["As", "1b", 0.8744, 0.5, 0.1241]], "relaxed_in": "r²SCAN", "starting_structure": "a calculated one from the Open Quantum Materials Database"}, "values": {"host_band_gap_eV": 1.73, "stable_charges": [0, -1], "transition_levels": [{"charges": "0/-1", "above_valence_band_eV": 0.02, "below_conduction_band_eV": 1.71, "kind": "shallow acceptor"}]}, "ground_state": {"method": "r²SCAN", "program": "our DFT code", "energy_above_hull_meV_per_atom": 0, "magnetic_order": "none"}, "notes_on_the_results": {"notes": ["Charges from +1 to −1 were calculated, in a supercell of 96 atoms whose images lie 11.0 Å apart. There, at one mean-value k-point, away from Γ, VASP relaxed nine defect structures with PBEsol, and then, with r²SCAN, the best at each charge that the defect held. A relaxation stops, often at its first step in the second functional, once it is predicted to gain under 4 meV more in the first or 8 meV in the second, and that gain is counted. One that runs out of steps may have up to 50 meV left. The size correction (after Kumagai and Oba) uses a static permittivity of 24. Of three sites it is on the one that is lowest at a charge of −1, by 0.33 and 0.35 eV in PBEsol. Its other charges were started only there, and on another site its levels may differ. Of the eight sites that As has, only three were calculated.", "VASP then ran HSE06 on two of the defect's structures and on the perfect cell, with the atoms held. Those are the states that were stable in r²SCAN or might become so, and the hybrid hasn't tested any other charge. The valence-band top is the perfect cell's highest level, moved by r²SCAN's step from its k-point to the true top, and the gap of 1.7 eV is HSE06's by our DFT code. These values leave out spin–orbit coupling, which narrows the ground state's gap by 0.10 eV.", "As the Fermi level rises through the gap, the defect's charge goes from 0 to −1. (0/−1) is shallow: no deeper state of its hole was found, and a hydrogen-like model with a calculated band mass of 0.85 free-electron masses binds it by roughly 0.02 eV. No positive state was found to be stable in the gap.", "Counting from the valence-band top, the study from r²SCAN's energies, in the same gap, has (0/−1) shallow, about 0.02 eV from the valence-band top by a hydrogen-like model.", "At a charge of −1, it has 4 Ir at 2.51 Å and 6 Ti at 2.92 Å, where As had 4 Ir at 2.55 Å and 6 Ti at 2.95 Å.", "In HSE06 some of the charge is in a band at a charge of 0, so that state is left out.", "These further numbers aren't settled. A state at a charge of 0 isn't counted, since some of the charge is in a band. If it is counted, then by HSE06's own states, at 0 and −1, (0/−1) lies 0.10 eV above the valence-band top. The energy of so spread a hole depends on the cell. At its one k-point, the perfect crystal's highest filled level lies 0.09 eV below the valence-band top, and the hole gains up to 0.08 eV by exchange with itself."], "on_the_method": {"known_error": "Only two deep acceptors' levels were checked, which were 0.06 and 0.13 eV deeper than measured."}}, "run_times": {"this_property": ["Our DFT code, r²SCAN single point (24 atoms, 30 k-points): 29 s on 4 vCPUs (AMD EPYC).", "Our DFT code, HSE06 single point with band energies (24 atoms, 40 k-points, bands at 4 k-points): 4.5 min on 32 vCPUs (AMD EPYC).", "Our DFT code, r²SCAN single point with band energies (24 atoms, 48 k-points, bands at 4 k-points): 16 s on 16 vCPUs (AMD EPYC).", "Our DFT code, r²SCAN DFPT Γ-point phonons, permittivity and Born charges with their ground state (24 atoms, 70 k-points, further k-points of its own for the field's response): 5.5 min on 16 vCPUs (AMD EPYC).", "pydefect, finite-size charge corrections, 9 runs: 2 to 4 s each on 4 vCPUs, summing to 24 s.", "Its runs, timed or not, include those on the perfect crystal, and the semilocal search for the defect's structures."]}}